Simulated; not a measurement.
{"formula": "Ba2Mg12Al5", "space_group": "R-3m", "property": "relaxed structure and formation energy", "method": {"name": "r²SCAN", "program": "dft", "known_error": "On alloys and other crystals with few anions or none in our tests, it missed measured formation enthalpies by 0.05 eV per atom and volumes by 1.5% on average. Its competing phases and elements may have used any of our builds. Put on one zero, their energies agreed within 0.13 meV per atom in nine of ten, but about one magnetic run in fifty ended in another state."}, "notes": ["A learned potential took the relaxation's first steps, and DFT finished it. No distortion of lower symmetry was looked for, except any that an order of spins or orbitals brings, so the crystal may be unstable against one.", "The hull is built from a list of measured and predicted phases of these elements, in the same method. Most of those were relaxed by a learned potential and then loosely by DFT, which in a few left the potential's cell as it was.", "The states at the Fermi level are averaged over about 0.1 eV.", "A label such as Mg1 counts that element's sites, in the structure's order.", "The formation energy is relative to bcc Ba, hcp Mg and fcc Al.", "Our list of phases has no other structure of this formula, so none was compared."], "structure": {"cell": {"a": 10.287, "c": 14.918}, "sites": [["Ba", "6c", 0, 0, 0.327], ["Mg", "18f", 0.2904, 0, 0], ["Mg", "18h", 0.1634, 0.8366, 0.1788], ["Al", "6c", 0, 0, 0.0911], ["Al", "9d", 0.5, 0, 0.5]], "relaxed_in": "r²SCAN", "before_relaxation": {"source": "a calculated one from the Alexandria database", "space_group": "R-3m", "cell": {"a": 10.307, "c": 15.026}, "sites": [["Ba", "6c", 0, 0, 0.3253], ["Mg", "18f", 0.2905, 0, 0], ["Mg", "18h", 0.1632, 0.8368, 0.1783], ["Al", "6c", 0, 0, 0.0911], ["Al", "9d", 0.5, 0, 0.5]]}}, "values": {"formation_energy_eV_per_atom": -0.084, "energy_above_hull_meV_per_atom": 35, "cohesive_energy_eV_per_atom": 2.32, "band_gap_eV": 0.0, "states_at_fermi_level_per_eV_per_atom": 0.31, "unenhanced_sommerfeld_coefficient_mJ_per_K2_per_mol_of_atoms": 0.74, "density_g_per_cm3": 2.56, "volume_Å3_per_atom": 23.98, "magnetic_order": "none", "dimensions_of_bonding": 3, "is_polar": false, "nearest_neighbours_Å": {"Al–Al": 2.72, "Mg–Al": 2.93, "Ba–Al": 3.52}, "neighbours": {"Ba": "4 Al (1 at 3.52 and 3 at 3.81 Å) and 15 Mg at 3.66 to 4.10 Å", "Mg1": "4 Al (2 at 2.93 and 2 at 3.28 Å), 6 Mg (2 at 2.99, 2 at 3.07 and 2 at 3.16 Å) and 2 Ba at 3.67 Å [distorted icosahedron]", "Mg2": "3 Al (2 at 2.95 and 1 at 3.19 Å), 6 Mg (2 at 3.05, 2 at 3.07 and 2 at 3.16 Å) and 3 Ba (1 at 3.66, 1 at 3.86 and 1 at 4.10 Å)", "Al1": "4 Al (1 at 2.72 and 3 at 3.18 Å), 9 Mg (3 at 3.19 and 6 at 3.28 Å) and 1 Ba at 3.52 Å", "Al2": "8 Mg (4 at 2.93 and 4 at 2.95 Å), 2 Al at 3.18 Å and 2 Ba at 3.81 Å [icosahedron]"}, "lowest_mixture_of_other_formulas": [{"formula": "BaMg11", "space_group": "I4_1/amd", "share_of_atoms": 0.474, "formation_energy_eV_per_atom": -0.057, "structure_is_from": "Alexandria"}, {"formula": "BaAl4", "space_group": "I4/mmm", "share_of_atoms": 0.329, "formation_energy_eV_per_atom": -0.28, "structure_is_from": "the Materials Project"}, {"formula": "Mg", "share_of_atoms": 0.197}], "energy_above_that_mixture_meV_per_atom": 35}, "notes_on_the_results": {"notes": ["The relaxed crystal is itself among the listed phases, one from Alexandria.", "No moments survive from a start with parallel spins."]}, "run_times": {"relaxation_and_ground_state": ["The learned potential PET-MAD, first guess at the structure, which DFT may not use (19 atoms): 10 s on 4 vCPUs (AMD EPYC).", "r²SCAN single point, 2 runs (19 atoms): 10 s (80 k-points, light settings) and 21 s (3×3×3 k-mesh, spin-polarised) on 4 vCPUs (AMD EPYC).", "r²SCAN single point, 2 runs (19 atoms): 8 s (80 k-points, spin-polarised, light settings) and 9 s (200 k-points) on 16 vCPUs (AMD EPYC).", "r²SCAN relaxation (19 atoms, 108 k-points, 5 steps): 11 s on 16 vCPUs (AMD EPYC).", "r²SCAN single point with band energies (19 atoms, 108 k-points, bands at 69 k-points): 15 s on 16 vCPUs (AMD EPYC).", "Together these used 14 vCPU-minutes."]}}